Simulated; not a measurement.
{"formula": "Ag4MgF6", "space_group": "P4/mnc", "property": "electric field gradients and quadrupole couplings", "method": {"name": "r²SCAN", "program": "dft", "known_error": "In our tests on 74 crystals, 83 quadrupole couplings of various elements lay typically 10% from the measured ones, and within 25% four times in five, though small ones can be far off."}, "notes": ["The gradients are for atoms at rest. Vzz is the tensor's principal value of largest size. A coupling is the size of eQVzz/h, for the isotope's tabulated quadrupole moment Q (Stone, IAEA, INDC(NDS)-0833, 2021). A site's number counts its element's sites in the structure's order.", "The remaining notes are on the crystal's structure and ground state.", "r²SCAN puts Cu's and Ag's filled d levels too high, so such a compound's gap is typically 1 to 2 eV too narrow, and can close."], "structure": {"cell": {"a": 6.533, "c": 7.156}, "sites": [["Ag", "8g", 0.1512, 0.6512, 0.25], ["Mg", "2a", 0, 0, 0], ["F", "4e", 0, 0, 0.2719], ["F", "8h", 0.0978, 0.2887, 0]], "relaxed_in": "r²SCAN", "starting_structure": "a calculated one from the Alexandria database"}, "values": {"sites": {"Ag": {"Vzz_1e21_V_per_m2": -4.89, "asymmetry": 0.56}, "Mg": {"Vzz_1e21_V_per_m2": -0.79, "asymmetry": 0.0, "Vzz_axis": "along c (towards a neighbouring F)", "isotope": "25Mg", "quadrupole_coupling_size_MHz": 3.79, "highest_NQR_line_MHz": 1.14}, "F1": {"Vzz_1e21_V_per_m2": -3.05, "asymmetry": 0.0}, "F2": {"Vzz_1e21_V_per_m2": -2.01, "asymmetry": 0.73}}}, "ground_state": {"method": "r²SCAN", "program": "dft", "energy_above_hull_meV_per_atom": 75, "magnetic_order": "none"}, "run_times": {"this_property": ["r²SCAN single point with electric field gradients (22 atoms, 128 k-points): 18 s on 4 vCPUs (AMD EPYC)."]}}